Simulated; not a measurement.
{"title": "H* + H* → H₂(g), at two bonded surface atoms (Ga–H and N–H) on GaN(10-10), strained by +3.0% in its plane", "sort": "recombinative desorption", "process": "epitaxy on GaN from the vapour, or its doping, pretreatment or contamination", "equation": "H* + H* → H₂(g)", "surface": "GaN(10-10), strained by +3.0% in its plane: the unreconstructed m-plane. It is clean but for the reacting site. The site is two bonded surface atoms (Ga and N), which each bear H. In the equation, * marks a group on the surface.", "series": [{"series": "recombinative desorption, as the strain changes (reaction: H* + H* → H₂(g); crystal: GaN; face: (10-10); cover of the other sites: none; at two bonded surface atoms (Ga–H and N–H))", "what_changes": "the strain", "here": "strained by +3.0% in its plane"}, {"series": "recombinative desorption, as the reaction changes (crystal: GaN; face: (10-10); cover of the other sites: none; site: two bonded surface atoms; strain: strained by +3.0% in its plane)", "what_changes": "the reaction", "here": "H* + H* → H₂(g), at two bonded surface atoms (Ga–H and N–H)"}], "method": {"slab": "The slab has 6 atomic layers, and was built, before its strain, at the bulk's r²SCAN+rVV10 lattice constants. Its lowest two layers are held, as is the underside's ending of H. The top's reconstruction and cover were chosen, and weren't tested against others. For this record DFT relaxed all but the 48 held atoms of the slab's 114 (Ga₄₈N₄₈H₁₈), in a periodic cell of 13.09 by 10.66 Å at 90° (1.40 nm²) that is 22.5 Å high.", "dft": "Plane-wave PAW DFT in our DFT code, with a cutoff of 510 eV (around which the plane waves fade out), a 2×2 mesh of k-points shifted from Γ by 0.5 and 0.5 of a step, Gaussian smearing of 0.02 eV and a dipole correction. Each gas is one molecule in a box, at the same cutoff. Structures were converged on r²SCAN+rVV10's own forces, to 0.03 eV/Å unless a doubt says otherwise, by our optimiser, in which a learned potential only chooses the next point. Each energy is then a single point with a search for lower electronic states, magnetic ones included. The values in HSE06-D3(BJ), rev-vdW-DF2, RPBE and ωB97M-V are such single points on r²SCAN+rVV10's structures, and not those methods' own minima or saddles. RPBE has no dispersion term, so can put a state that dispersion binds, as it does a large adsorbed molecule, far too high.", "search": "Paths were searched with the potential PET-MAD (PET-MAD-S 1.6, learned from r²SCAN without spin), with D3(BJ) added. From 1 choice of reacting atoms it relaxed 95 poses with the bonds half made, tried to climb from 1 of them to saddles, and drove the bonds from 10 other starts, and found 11 paths, repeats included. One of the lowest paths was then tried in DFT. Each saddle has a negative curvature in DFT, and was followed down on both sides. A lower path, or another reaction altogether, may exist.", "zero_point_terms": "They are harmonic, from the vibrations of 8 atoms at and around the reacting bonds, with all the others held. Each is for r²SCAN+rVV10's own states, and needn't suit a method whose value is between others.", "warnings": "The optimiser's points go through the program's interface for dynamics, which can warn of a trajectory's energy whenever the search jumps to an unrelated structure. A real change of electronic state at a given structure shows against its single point, and is then listed as a doubt."}, "known_errors": ["This sort of step missed our check against measurements. Against 6 measured barriers to the desorption of H₂ from Si, Ge and diamond, and of HCl and HBr from Ge, with zero-point terms added and the lowest of our mechanisms for each, r²SCAN+rVV10 was off by 0.33 eV on average (15% of their mean size), and too high in 4. On the same structures the error was 0.34 eV (15%) in HSE06-D3(BJ), 0.43 eV (19%) in rev-vdW-DF2, 0.49 eV (21%) in RPBE. Of 8 differences over 0.3 eV between those cases, r²SCAN+rVV10 had the right sign in 8, and was off by 0.63 eV (39%) on average. Most of the references rest on desorption peaks with an assumed prefactor, and are uncertain by about 15%. The largest misses, on diamond, are each for one mechanism. ", "In 94 random steps of this kind, a second search with two to four times the tries found a path more than 0.1 eV lower, or one with no barrier, in 6, where barriers averaged 1.0 eV. Six slower ones hadn't ended, and neither search can find a mechanism that wasn't among its routes.", "On our structures, mostly of non-metals, VASP's single points repeated 133 of r²SCAN+rVV10's barriers to 0.008 eV on average (1% of their mean size), and 159 reaction energies to 0.012 eV (1%). A finer k-mesh moved such values by under 0.01 eV on average (under 1%), and by 0.17 eV at most.", "Energies are electronic ones, extrapolated to no smearing, with no zero-point, thermal or entropy terms and no spin–orbit coupling. They hold for this slab and coverage, and the slab's size wasn't varied for this case."], "reacting_bonds": {"site_and_mechanism": "the two groups join and leave", "bonds_to_form": ["H113–H114"], "bonds_to_break": ["Ga2–H113", "N6–H114"]}, "outcome": "One saddle was found on the path.", "values": [{"quantity": "barrier", "definition": "The energy of the saddle less that of the surface before the step.", "eV": {"r²SCAN+rVV10": 2.39, "HSE06-D3(BJ)": 2.45, "rev-vdW-DF2": 2.3, "RPBE": 2.32, "ωB97M-V": 2.6}, "agreement": "The slab's 4 methods with dispersion span 0.30 eV, or 13% of r²SCAN+rVV10's value.", "zero_point_term_to_add_eV": {"r²SCAN+rVV10": -0.15}}, {"quantity": "reverse barrier", "definition": "The energy of the saddle less that of the path's end.", "eV": {"r²SCAN+rVV10": 0.65, "HSE06-D3(BJ)": 0.64, "rev-vdW-DF2": 0.71, "RPBE": 0.75, "ωB97M-V": 0.8}, "agreement": "The slab's 4 methods with dispersion span 0.16 eV, or 25% of r²SCAN+rVV10's value.", "zero_point_term_to_add_eV": {"r²SCAN+rVV10": -0.01}}, {"quantity": "reaction energy", "definition": "The energy of the products apart less that of the surface before the step. It's negative where the step releases energy. The surface after is the lowest of 2 relaxed forms.", "eV": {"r²SCAN+rVV10": 1.88, "HSE06-D3(BJ)": 1.96, "rev-vdW-DF2": 1.69, "RPBE": 1.53, "ωB97M-V": 1.96}, "agreement": "The slab's 4 methods with dispersion agree on the sign, and span 0.27 eV, or 14% of r²SCAN+rVV10's value. RPBE, without dispersion, has the same sign as r²SCAN+rVV10.", "zero_point_term_to_add_eV": {"r²SCAN+rVV10": -0.24}}, {"quantity": "reaction energy before anything leaves", "definition": "The energy of the path's end less that of the surface before the step.", "eV": {"r²SCAN+rVV10": 1.73, "HSE06-D3(BJ)": 1.8, "rev-vdW-DF2": 1.59, "RPBE": 1.57, "ωB97M-V": 1.8}, "agreement": "The slab's 4 methods with dispersion agree on the sign, and span 0.21 eV, or 12% of r²SCAN+rVV10's value. RPBE, without dispersion, has the same sign as r²SCAN+rVV10.", "zero_point_term_to_add_eV": {"r²SCAN+rVV10": -0.15}}, {"quantity": "desorption energy of what leaves", "definition": "The energy of the products apart less that of the path's end. It includes the surface's relaxation afterwards, and no barrier to it was searched for.", "eV": {"r²SCAN+rVV10": 0.14, "HSE06-D3(BJ)": 0.16, "rev-vdW-DF2": 0.09, "RPBE": -0.04, "ωB97M-V": 0.16}, "agreement": "The slab's 4 methods with dispersion agree on the sign, and span 0.07 eV, or 50% of r²SCAN+rVV10's value. RPBE, without dispersion, has the opposite sign to r²SCAN+rVV10.", "zero_point_term_to_add_eV": {"r²SCAN+rVV10": -0.09}}], "rate_constants": {"about": "log₁₀ of rates in s⁻¹ over one saddle at one site, by harmonic transition-state theory. Each takes its method's energies, and r²SCAN+rVV10's quantum vibrations of the atoms that the zero-point terms cover, with those under 50 cm⁻¹ raised to that. The spread is that of the methods with dispersion. It isn't the whole error, since tunnelling, other paths, anharmonic motion and the other atoms' entropy are left out. None is given where a barrier is too low for the theory, or from a molecule that the method binds by under 3kT. They haven't been checked against measurements, and aren't rates of growth or etching.", "tables": [{"of": "From the surface before the step over the saddle.", "rates": [{"celsius": 700, "log10_per_second": {"r²SCAN+rVV10": 1.6, "HSE06-D3(BJ)": 1.3, "rev-vdW-DF2": 2.1, "RPBE": 2.0, "ωB97M-V": 0.6}, "spread_in_decades": 1.5}, {"celsius": 900, "log10_per_second": {"r²SCAN+rVV10": 3.7, "HSE06-D3(BJ)": 3.4, "rev-vdW-DF2": 4.0, "RPBE": 4.0, "ωB97M-V": 2.8}, "spread_in_decades": 1.2}, {"celsius": 1100, "log10_per_second": {"r²SCAN+rVV10": 5.1, "HSE06-D3(BJ)": 4.9, "rev-vdW-DF2": 5.4, "RPBE": 5.4, "ωB97M-V": 4.3}, "spread_in_decades": 1.1}]}]}, "states": {"about": "All of these are r²SCAN+rVV10's, unless a key names another method. An atom's number is its place in the cell, and a bonded neighbour is any atom within about 1.3 times the sum of the covalent radii, which at a saddle can be a mere contact. Energies count from the surface before the step, with any arriving gas far away. An imaginary wavenumber is from DFT's curvature along a direction that the optimiser's model gave, so its size is a lower limit. Stiff vibrations are the harmonic ones above 1300 cm⁻¹, of the atoms around the reacting bonds alone. A slab's gap and edges are those of the whole thin slab at its k-points, surface states and underside included, so they aren't the material's own. Those points omit Γ, so they can overstate even the slab's gap, and serve only to compare states. Where a molecule has no bound empty level, its LUMO is a state of its box. The dipole is the whole cell's, and is positive where its positive end is on top.", "in_order": [{"state": "the surface before the step", "is": "a minimum", "energy_eV": 0.0, "lengths_Å": {"H113–H114": 2.74, "Ga2–H113": 1.55, "N6–H114": 1.02}, "stiff_vibrations_per_cm": [1972, 3435], "bonded_neighbours_Å": {"Ga2": "H113 1.55, N23 2.00, N22 2.00, N6 2.02", "N6": "H114 1.02, Ga26 1.97, Ga27 1.97, Ga2 2.02", "H113": "Ga2 1.55", "H114": "N6 1.02"}, "bader_charges_e": {"Ga2": 1.5, "N6": -1.47, "H113": -0.39, "H114": 0.35}, "gap_eV": {"r²SCAN+rVV10": 2.39, "HSE06-D3(BJ)": 3.21}, "band_edges_from_the_vacuum_eV": {"r²SCAN+rVV10": {"highest_filled": -5.67, "lowest_empty": -3.28}, "HSE06-D3(BJ)": {"highest_filled": -6.07, "lowest_empty": -2.87}}, "dipole_e_Å": 0.2}, {"state": "the path's start", "is": "a minimum", "energy_eV": 0.0, "lengths_Å": {"H113–H114": 2.74, "Ga2–H113": 1.55, "N6–H114": 1.02}}, {"state": "the saddle", "is": "a saddle", "energy_eV": 2.39, "lengths_Å": {"H113–H114": 0.93, "Ga2–H113": 1.89, "N6–H114": 1.56}, "angles_deg": {"Ga2–H113–H114": 72, "N6–H114–H113": 148}, "imaginary_wavenumber_per_cm": 1143, "stiff_vibrations_per_cm": [1579, 2008], "bonded_neighbours_Å": {"Ga2": "H114 1.83, H113 1.89, N6 1.92, N22 1.93, N23 1.93", "N6": "Ga27 1.91, Ga26 1.91, Ga2 1.92", "H113": "H114 0.93, Ga2 1.89", "H114": "H113 0.93, Ga2 1.83"}, "bader_charges_e": {"Ga2": 1.62, "N6": -1.59, "H113": -0.32, "H114": 0.27}, "gap_eV": {"r²SCAN+rVV10": 2.38, "HSE06-D3(BJ)": 3.19}, "dipole_e_Å": 0.2}, {"state": "the path's end", "is": "a minimum", "energy_eV": 1.73, "lengths_Å": {"H113–H114": 0.75, "Ga2–H113": 2.51, "N6–H114": 3.4}, "stiff_vibrations_per_cm": [4227], "bonded_neighbours_Å": {"Ga2": "N6 1.83, N23 1.93, N22 1.93", "N6": "Ga2 1.83, Ga27 1.90, Ga26 1.90", "H113": "H114 0.75", "H114": "H113 0.75"}, "bader_charges_e": {"Ga2": 1.57, "N6": -1.59, "H113": 0.04, "H114": -0.04}, "gap_eV": {"r²SCAN+rVV10": 2.37, "HSE06-D3(BJ)": 3.2}, "dipole_e_Å": 0.26}, {"state": "the surface after the step", "is": "a minimum", "bonded_neighbours_Å": {"Ga2": "N6 1.82, N22 1.93, N23 1.93", "N6": "Ga2 1.82, Ga27 1.90, Ga26 1.90"}, "bader_charges_e": {"Ga2": 1.54, "N6": -1.59}, "gap_eV": {"r²SCAN+rVV10": 2.35, "HSE06-D3(BJ)": 3.17}, "band_edges_from_the_vacuum_eV": {"r²SCAN+rVV10": {"highest_filled": -5.71, "lowest_empty": -3.36}, "HSE06-D3(BJ)": {"highest_filled": -6.1, "lowest_empty": -2.93}}, "dipole_e_Å": 0.19}, {"state": "the leaving gas", "is": "a molecule of H₂", "lengths_Å": {"H113–H114": 0.74}, "stiff_vibrations_per_cm": [4429], "bonded_neighbours_Å": {"H113": "H114 0.74", "H114": "H113 0.74"}, "bader_charges_e": {"H113": 0.0, "H114": 0.0}, "homo_lumo_gap_eV": {"r²SCAN+rVV10": 10.91, "HSE06-D3(BJ)": 11.48}}]}, "structures": {"about": "Positions in Å of the reacting groups and the atoms that hold them, with the vacuum along +z. The slab is periodic in its plane, so two bonded atoms may be printed a cell apart. The minima and saddles are r²SCAN+rVV10's.", "the path's start": "Ga2 4.91 2.61 13.89; N6 4.91 4.62 13.72; N22 3.28 1.97 12.93; N23 6.53 1.97 12.93; Ga26 3.23 5.29 12.94; Ga27 6.58 5.29 12.94; H113 4.91 2.24 15.40; H114 4.91 4.90 14.71", "the saddle": "Ga2 4.91 2.72 13.58; N6 4.91 4.63 13.72; N22 3.26 1.95 12.93; N23 6.55 1.95 12.93; Ga26 3.28 5.29 12.98; Ga27 6.54 5.29 12.98; H113 4.91 2.96 15.45; H114 4.91 3.81 15.04", "the path's end": "Ga2 4.91 2.80 13.52; N6 4.91 4.62 13.72; N22 3.27 1.95 12.93; N23 6.54 1.95 12.93; Ga26 3.28 5.28 13.00; Ga27 6.54 5.28 13.00; H113 4.90 1.29 15.52; H114 4.89 1.96 15.85"}, "run_times": ["relaxations with the learned potential PET-MAD and D3(BJ) (114 atoms): 46 s on 8 vCPUs (AMD EPYC).", "search for the step's paths with the learned potential PET-MAD and D3(BJ) (114 atoms): 602 s on 16 vCPUs (AMD EPYC).", "r²SCAN+rVV10 relaxation in our DFT code, with the learned potential PET-MAD choosing the steps, 3 runs (112 to 114 atoms): 103 to 161 s each on 16 vCPUs (AMD EPYC, Intel Xeon).", "r²SCAN+rVV10 single point in our DFT code, with a search for lower electronic states, 7 runs (112 to 114 atoms): 112 to 299 s each on 16 vCPUs (AMD EPYC, Intel Xeon).", "r²SCAN+rVV10 search for saddles and their ends in our DFT code, with the learned potential PET-MAD choosing the steps (114 atoms): 645 s on 16 vCPUs (AMD EPYC).", "r²SCAN+rVV10 relaxation of a molecule in our DFT code, with the learned potential PET-MAD choosing the steps (2 atoms): 19 s on 8 vCPUs (AMD EPYC).", "r²SCAN+rVV10 single point of a molecule in our DFT code, with a search for lower electronic states (2 atoms): 22 s on 8 vCPUs (Intel Xeon).", "rev-vdW-DF2 single point of a molecule in our DFT code, with a search for lower electronic states (2 atoms): 14 s on 8 vCPUs (Intel Xeon).", "RPBE single point of a molecule in our DFT code, with a search for lower electronic states (2 atoms): 9 s on 8 vCPUs (Intel Xeon).", "HSE06-D3(BJ) single point of a molecule in our DFT code, with a search for lower electronic states (2 atoms): 13 s on 8 vCPUs (Intel Xeon).", "ωB97M-V single point of a molecule in our DFT code, with a search for lower electronic states (2 atoms): 51 s on 8 vCPUs (Intel Xeon).", "rev-vdW-DF2 single point in our DFT code, with a search for lower electronic states (114 atoms): 110 s on 16 vCPUs (AMD EPYC).", "RPBE single point in our DFT code, with a search for lower electronic states (114 atoms): 69 s on 16 vCPUs (AMD EPYC).", "HSE06-D3(BJ) single point in our DFT code, with a search for lower electronic states (114 atoms): 24 s on one H100.", "ωB97M-V single point in our DFT code, with a search for lower electronic states (114 atoms): 57 s on one H100.", "rev-vdW-DF2 single points on 3 structures in our DFT code, with a search for lower electronic states (114 atoms): 220 s on 16 vCPUs (AMD EPYC).", "RPBE single points on 3 structures in our DFT code, with a search for lower electronic states (114 atoms): 358 s on 16 vCPUs (AMD EPYC).", "HSE06-D3(BJ) single points on 3 structures in our DFT code, with a search for lower electronic states (114 atoms): 70 s on one H100.", "ωB97M-V single points on 3 structures in our DFT code, with a search for lower electronic states (114 atoms): 173 s on one H100.", "r²SCAN+rVV10 force constants by finite differences in our DFT code, 4 runs (112 to 114 atoms): 582 to 1,262 s each on 16 vCPUs (AMD EPYC, Intel Xeon).", "r²SCAN+rVV10 force constants by finite differences in our DFT code (2 atoms): 36 s on 8 vCPUs (Intel Xeon)."]}